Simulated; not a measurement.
{"formula": "BaSr3Bi4O12", "space_group": "P1", "property": "electric field gradients and quadrupole couplings", "method": {"name": "r²SCAN", "program": "dft", "known_error": "In our tests on 74 crystals, 83 quadrupole couplings of various elements lay typically 10% from the measured ones, and within 25% four times in five, though small ones can be far off."}, "notes": ["The gradients are for atoms at rest. Vzz is the tensor's principal value of largest size. A coupling is the size of eQVzz/h, for the isotope's tabulated quadrupole moment Q (Stone, IAEA, INDC(NDS)-0833, 2021, and for Bi arXiv:2503.19488). A site's number counts its element's sites in the structure's order. The gradients are calculated with harder PAW data than usual, which can change the gradients at elements other than Bi by about a tenth.", "Spin–orbit coupling is left out, which can move the gradients at and beside Bi. In our tests it moved some heavy elements' by next to nothing, and Bi's in Bi₂Se₃ by over half."], "structure": {"cell": {"a": 6.004, "b": 6.134, "c": 8.571, "alpha": 89.85, "beta": 89.69, "gamma": 89.89}, "sites": [["Ba", "1a", -0.0007, 0.0023, -0.0005], ["Sr", "1a", 0.0189, 0.0865, 0.4987], ["Sr", "1a", 0.4919, 0.5795, 0.4994], ["Sr", "1a", 0.5197, 0.4894, 0.0008], ["Bi", "1a", 0.004, 0.5364, 0.7451], ["Bi", "1a", 0.0041, 0.5384, 0.2549], ["Bi", "1a", 0.5071, 0.0342, 0.7452], ["Bi", "1a", 0.5079, 0.0353, 0.2562], ["O", "1a", 0.1049, 0.5514, 0.9818], ["O", "1a", 0.1949, 0.8154, 0.6885], ["O", "1a", 0.224, 0.841, 0.3061], ["O", "1a", 0.2801, 0.3317, 0.6903], ["O", "1a", 0.3116, 0.3153, 0.31], ["O", "1a", 0.4349, 0.0763, 0.0163], ["O", "1a", 0.6103, 0.9912, 0.4926], ["O", "1a", 0.6903, 0.7443, 0.2023], ["O", "1a", 0.7165, 0.7264, 0.7978], ["O", "1a", 0.7916, 0.235, 0.2175], ["O", "1a", 0.8018, 0.2577, 0.7923], ["O", "1a", 0.9026, 0.5005, 0.5075]], "relaxed_in": "r²SCAN", "starting_structure": "a guess, made by putting other elements into another crystal's structure, and relaxing or resizing it with learned potentials"}, "values": {"sites": {"Ba": {"Vzz_1e21_V_per_m2": -8.02, "asymmetry": 0.44, "isotope": "137Ba", "quadrupole_coupling_size_MHz": 45.8, "highest_NQR_line_MHz": 23.6}, "Sr1": {"Vzz_1e21_V_per_m2": -4.39, "asymmetry": 0.37, "isotope": "87Sr", "quadrupole_coupling_size_MHz": 32.4, "highest_NQR_line_MHz": 5.33}, "Sr2": {"Vzz_1e21_V_per_m2": -5.69, "asymmetry": 0.21, "isotope": "87Sr", "quadrupole_coupling_size_MHz": 42.0, "highest_NQR_line_MHz": 6.97}, "Sr3": {"Vzz_1e21_V_per_m2": -6.16, "asymmetry": 0.07, "isotope": "87Sr", "quadrupole_coupling_size_MHz": 45.5, "highest_NQR_line_MHz": 7.57}, "Bi1": {"Vzz_1e21_V_per_m2": 2.83, "asymmetry": 0.26, "Vzz_axis": "at 62° to its shortest bond (to O)", "isotope": "209Bi", "quadrupole_coupling_size_MHz": 28.8, "highest_NQR_line_MHz": 4.78}, "Bi2": {"Vzz_1e21_V_per_m2": -4.68, "asymmetry": 0.6, "Vzz_axis": "at 31° to its shortest bond (to O)", "isotope": "209Bi", "quadrupole_coupling_size_MHz": 47.7, "highest_NQR_line_MHz": 7.72}, "Bi3": {"Vzz_1e21_V_per_m2": -3.41, "asymmetry": 0.71, "Vzz_axis": "at 35° to its shortest bond (to O)", "isotope": "209Bi", "quadrupole_coupling_size_MHz": 34.8, "highest_NQR_line_MHz": 5.55}, "Bi4": {"Vzz_1e21_V_per_m2": -4.26, "asymmetry": 0.52, "Vzz_axis": "at 42° to its shortest bond (to O)", "isotope": "209Bi", "quadrupole_coupling_size_MHz": 43.4, "highest_NQR_line_MHz": 7.08}, "O1": {"Vzz_1e21_V_per_m2": 10.7, "asymmetry": 0.09, "isotope": "17O", "quadrupole_coupling_size_MHz": 6.63, "highest_NQR_line_MHz": 1.99}, "O2": {"Vzz_1e21_V_per_m2": 10.7, "asymmetry": 0.01, "isotope": "17O", "quadrupole_coupling_size_MHz": 6.64, "highest_NQR_line_MHz": 1.99}, "O3": {"Vzz_1e21_V_per_m2": 10.9, "asymmetry": 0.04, "isotope": "17O", "quadrupole_coupling_size_MHz": 6.75, "highest_NQR_line_MHz": 2.02}, "O4": {"Vzz_1e21_V_per_m2": 10.8, "asymmetry": 0.01, "isotope": "17O", "quadrupole_coupling_size_MHz": 6.66, "highest_NQR_line_MHz": 2.0}, "O5": {"Vzz_1e21_V_per_m2": 10.7, "asymmetry": 0.01, "isotope": "17O", "quadrupole_coupling_size_MHz": 6.65, "highest_NQR_line_MHz": 1.99}, "O6": {"Vzz_1e21_V_per_m2": 11.2, "asymmetry": 0.05, "isotope": "17O", "quadrupole_coupling_size_MHz": 6.96, "highest_NQR_line_MHz": 2.09}, "O7": {"Vzz_1e21_V_per_m2": 10.5, "asymmetry": 0.16, "isotope": "17O", "quadrupole_coupling_size_MHz": 6.48, "highest_NQR_line_MHz": 1.93}, "O8": {"Vzz_1e21_V_per_m2": 10.3, "asymmetry": 0.08, "isotope": "17O", "quadrupole_coupling_size_MHz": 6.37, "highest_NQR_line_MHz": 1.91}, "O9": {"Vzz_1e21_V_per_m2": 10.6, "asymmetry": 0.03, "isotope": "17O", "quadrupole_coupling_size_MHz": 6.59, "highest_NQR_line_MHz": 1.98}, "O10": {"Vzz_1e21_V_per_m2": 11.1, "asymmetry": 0.14, "isotope": "17O", "quadrupole_coupling_size_MHz": 6.85, "highest_NQR_line_MHz": 2.05}, "O11": {"Vzz_1e21_V_per_m2": 10.7, "asymmetry": 0.13, "isotope": "17O", "quadrupole_coupling_size_MHz": 6.61, "highest_NQR_line_MHz": 1.98}, "O12": {"Vzz_1e21_V_per_m2": 10.4, "asymmetry": 0.15, "isotope": "17O", "quadrupole_coupling_size_MHz": 6.43, "highest_NQR_line_MHz": 1.92}}}, "ground_state": {"method": "r²SCAN", "program": "dft", "energy_above_hull_meV_per_atom": 6, "magnetic_order": "none"}, "notes_on_the_results": {"notes": ["By Löwdin's projections, Bi2's p orbital along the axis of Vzz holds 0.54 electrons, and the two across it 0.53 each on average; Bi3's p orbital along the axis of Vzz holds 0.54 electrons, and the two across it 0.53 each on average; Bi4's p orbital along the axis of Vzz holds 0.57 electrons, and the two across it 0.56 each on average. These counts move charge from anions to cations, so they compare only between sites with like neighbours, and to about 0.03 electron. In our tests an imbalance of under 0.2 electron followed the gradient poorly.", "The remaining notes are on the crystal's structure and ground state.", "At its size, the gap in r²SCAN is typically 20 to 40% too narrow, by our tests, and can be under half the real one."]}, "run_times": {"this_property": ["r²SCAN single point with electric field gradients (20 atoms, 108 k-points, 800 eV cutoff): 59 s on 16 vCPUs (AMD EPYC).", "r²SCAN single point (20 atoms, 108 k-points): 27 s on 16 vCPUs (AMD EPYC).", "Together these used 23 vCPU-minutes."]}}